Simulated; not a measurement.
{"formula": "Zr3PdSb7", "space_group": "Pnma", "property": "orbital make-up of the electronic states", "method": {"name": "r²SCAN, with Löwdin's projections of the states", "program": "our DFT code", "known_error": "In our tests on 61 crystals, our DFT code and VASP agreed within 0.05 eV on a centre and 1 point on a share nine times in ten, but another choice of orbitals often changes a share by 10 to 60% of itself, and typically moves a centre by 0.1 eV, or by 0.3 for an early metal's d and 0.7 for a metal's p."}, "notes": ["Our DFT code projects the states on free atoms' orbitals, made orthogonal by Löwdin's method, and our own script averages over energy, so counts and shares are approximate.", "A shell's centre is the mean energy of the middle 80% of its filled states, over all its element's atoms, and its marks are the means around their 10% and 90% points. Its count includes its share of the bonds, so a formally empty shell has one too.", "Energies are from the Fermi level, and states are counted down to −12 eV, or −17 for Zr 4d, Sb 5s and Sb 5p. A shell may have gaps between its marks, so its centre is a mean and needn't be a level. Weight in a distant band can pull a mark far out, and the centre too.", "Densities of states are of both spins, and are converged to about 5%, except beside narrow peaks and in dips. Those at the Fermi level are averaged over about 0.1 eV, so beside a steep edge they take in its tail.", "The rest of the states lies in shells that aren't named, such as most elements' outer s, or in no orbital, as between the atoms. Most metals' empty p shells aren't projected on, so their neighbours' counts and shares take in part of that weight.", "These states are calculated without spin–orbit coupling, which would split Sb 5p."], "structure": {"cell": {"a": 17.752, "b": 3.979, "c": 14.634}, "sites": [["Zr", "4c", 0.1077, 0.25, 0.0873], ["Zr", "4c", 0.1303, 0.25, 0.5316], ["Zr", "4c", 0.1524, 0.25, 0.8105], ["Pd", "4c", 0.0643, 0.25, 0.3101], ["Sb", "4c", 0.2157, 0.25, 0.319], ["Sb", "4c", 0.2522, 0.25, 0.9798], ["Sb", "4c", 0.2724, 0.25, 0.6475], ["Sb", "4c", 0.4075, 0.25, 0.1763], ["Sb", "4c", 0.4284, 0.25, 0.4393], ["Sb", "4c", 0.4639, 0.25, 0.9289], ["Sb", "4c", 0.4802, 0.25, 0.6953]], "relaxed_in": "r²SCAN", "starting_structure": "a calculated one from the Materials Project"}, "values": {"filled_shells": {"Zr 4d": {"electrons_per_atom": 3.2, "centre_eV": -2.3, "lower_mark_eV": -7.0, "upper_mark_eV": -0.6}, "Pd 4d": {"electrons_per_atom": 9.3, "centre_eV": -3.81, "lower_mark_eV": -5.3, "upper_mark_eV": -2.2}, "Sb 5s": {"electrons_per_atom": 1.6, "centre_eV": -9.53, "lower_mark_eV": -11.5, "upper_mark_eV": -5.1}, "Sb 5p": {"electrons_per_atom": 3.4, "centre_eV": -3.16, "lower_mark_eV": -6.5, "upper_mark_eV": -1.0}}, "states_at_the_fermi_level_per_eV_per_atom": 0.28, "mean_states_per_eV_per_atom_in_ranges_from_the_fermi_level": {"−1.5 to 0 eV": 0.52, "−0.3 to 0 eV": 0.32, "0 to 0.3 eV": 0.23, "0 to 1.5 eV": 0.42}, "shares_at_the_fermi_level_percent": {"Zr 4d": 45, "Sb 5p": 41, "Sb 5s": 5, "Pd 4d": 4, "the rest": 5}, "states_at_the_fermi_level_per_eV_per_atom_of_its_element": {"Zr 4d": 0.47, "Pd 4d": 0.12, "Sb 5s": 0.02, "Sb 5p": 0.18}}, "ground_state": {"method": "r²SCAN", "program": "our DFT code", "energy_above_hull_meV_per_atom": 2, "magnetic_order": "none"}, "notes_on_the_results": {"notes": ["Within 1.5 eV of the Fermi level the density of states, per eV and atom and averaged over about 0.1 eV, is highest (0.85) at the lower end of that range. Within 1.5 eV of the Fermi level it is lowest (0.20) at +0.25 eV."]}, "run_times": {"this_property": ["Our DFT code, r²SCAN single point with density of states (44 atoms, 81 k-points, 340-point k-mesh for the density of states): 11 min on 16 vCPUs (AMD EPYC)."]}}